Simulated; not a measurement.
{"formula": "C4H4Br2O2", "space_group": "Pbca", "property": "orbital make-up of the electronic states", "method": {"name": "r²SCAN+rVV10, with Löwdin's projections of the states", "program": "our DFT code", "known_error": "In our tests on 61 crystals, our DFT code and VASP agreed within 0.05 eV on a centre and 1 point on a share nine times in ten, but another choice of orbitals often changes a share by 10 to 60% of itself, and typically moves a centre by 0.1 eV, or by 0.3 for an early metal's d and 0.7 for a metal's p."}, "notes": ["Our DFT code projects the states on free atoms' orbitals, made orthogonal by Löwdin's method, and our own script averages over energy, so counts and shares are approximate.", "A shell's centre is the mean energy of the middle 80% of its filled states, over all its element's atoms, and its marks are the means around their 10% and 90% points. Its count includes its share of the bonds, so a formally empty shell has one too.", "What a shell has below the lowest energy that is counted, as in the 2s bands of N, O and F, is left out, so its count can be short.", "Energies are from the valence-band top, and states are counted down to −12 eV. A shell may have gaps between its marks, so its centre is a mean and needn't be a level. Weight in a distant band can pull a mark far out, and the centre too.", "The shares of the highest filled and the lowest empty state are means over any states that are degenerate with them. Those within 0.3 eV can differ, since a flatter band nearby can outweigh that state.", "The rest of the states lies in shells that aren't named, such as most elements' outer s, or in no orbital, as between the atoms.", "These states are calculated without spin–orbit coupling, which would split Br 4p."], "caution": "The crystal's structure or ground state is in some doubt; see the notes after the results.", "values": {"filled_shells": {"C 2p": {"electrons_per_atom": 2.4, "centre_eV": -5.57, "lower_mark_eV": -8.1, "upper_mark_eV": -2.4}, "H 1s": {"electrons_per_atom": 0.6, "centre_eV": -5.68, "lower_mark_eV": -8.8, "upper_mark_eV": -2.5}, "O 2p": {"electrons_per_atom": 4.5, "centre_eV": -3.93, "lower_mark_eV": -7.2, "upper_mark_eV": -0.4}, "Br 4p": {"electrons_per_atom": 5.0, "centre_eV": -1.86, "lower_mark_eV": -4.7, "upper_mark_eV": -0.8}}, "shares_within_0.3_eV_of_the_valence_band_top_percent": {"O 2p": 64, "C 2p": 23, "Br 4p": 8, "H 1s": 1, "the rest": 4}, "shares_within_0.3_eV_of_the_conduction_band_bottom_percent": {"C 2p": 50, "O 2p": 41, "H 1s": 5, "Br 4p": 1, "the rest": 3}, "shares_of_the_highest_filled_state_percent": {"O 2p": 64, "C 2p": 23, "Br 4p": 7, "H 1s": 1, "the rest": 4}, "shares_of_the_lowest_empty_state_percent": {"C 2p": 50, "O 2p": 41, "H 1s": 5, "Br 4p": 1, "the rest": 3}}, "structure": {"cell": {"a": 5.365, "b": 17.079, "c": 6.691}, "sites": [["C", "8c", 0.0574, 0.1114, 0.4717], ["C", "8c", 0.1017, 0.0288, 0.5365], ["H", "8c", 0.0286, 0.1142, 0.3107], ["H", "8c", 0.1082, 0.6344, 0.9534], ["O", "8c", 0.2263, 0.5056, 0.6363], ["Br", "8c", 0.1658, 0.6796, 0.5364]], "relaxed_in": "r²SCAN+rVV10", "starting_structure": "a measured one from the Crystallography Open Database"}, "ground_state": {"method": "r²SCAN+rVV10", "program": "our DFT code", "energy_above_hull_meV_per_atom": 279, "magnetic_order": "none"}, "notes_on_the_results": {"notes": ["The remaining notes are on the crystal's structure and ground state.", "Its volume ends 8% smaller than in the measured structure from which it began. The calculation leaves out thermal and zero-point expansion.", "In our tests on crystals of molecules, so narrow a gap in r²SCAN+rVV10 was typically 25 to 40% narrower than HSE06's, which may itself be too narrow."]}, "run_times": {"this_property": ["Our DFT code, r²SCAN+rVV10 single point with density of states (48 atoms, 60 k-points, 396-point k-mesh for the density of states): 96 s on 16 vCPUs (Intel Xeon)."]}}